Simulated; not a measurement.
{"formula": "Cr2MnZnN", "space_group": "Amm2", "property": "magnetic ground state among collinear orders", "method": {"name": "r²SCAN", "program": "dft", "known_error": "On metals of V to Ni other than oxides and halides in our tests, it told rightly whether a magnet has a net moment or is an antiferromagnet in 82 of 96, made strong magnets' net moments 14% too large on average, and gave moments to 13 of 22 that have no magnetic order. Its competing phases and elements may have used any of our builds. Put on one zero, their energies agreed within 0.13 meV per atom in nine of ten, but about one magnetic run in fifty ended in another state."}, "notes": ["The moments are spins alone, and a site's is that within a sphere whose radius is about 0.4 of its atom's shortest bond.", "Plain r²SCAN's moments in the antiferromagnetic metals that we tested were about right where the measured ones are large, but 1 to 2 μB too high where those are about 2 μB or less. Plain r²SCAN also gives moments, small or large, to many metals that have no magnetic order.", "r²SCAN's large moments on Cr made several metals' volumes over 5% too large in our tests.", "r²SCAN puts the magnetic metals Cr, Fe and Co too low in energy beside many of their compounds, so this crystal's energy above the hull may be too high."], "caution": "Some of these results are doubtful; see the notes after them.", "structure": {"cell": {"a": 3.957, "b": 5.778, "c": 5.484}, "sites": [["Cr", "4d", 0, 0.2482, 0], ["Mn", "2b", 0.5, 0, 0.2237], ["Zn", "2b", 0.5, 0, 0.735], ["N", "2a", 0, 0, 0.2525]], "relaxed_in": "r²SCAN", "starting_structure": "a calculated one from the Alexandria database"}, "values": {"magnetic_order": "antiferromagnetic", "kind_of_order_is_decided_in_this_method": true, "net_moment_μB_per_formula_unit": 0.0, "site_moments_μB": {"Cr": [2.54, -2.54], "Mn": [3.19, -3.19], "N": [0.03, -0.03]}, "list_of_orders": [{"order": "the ground state's order (spins opposed in half of the Cr–Cr pairs at 2.77 Å, half of the Cr–Mn pairs at 2.81 Å, all of the bridged Cr–Cr pairs at 3.92 Å, none of the Cr–Cr pairs at 4.03 Å and none of the Mn–Mn pairs at 4.03 Å)", "energy_meV_per_magnetic_atom": -163}, {"order": "spins opposed in all of the Cr–Cr pairs at 2.77 Å, half of the Cr–Mn pairs at 2.81 Å, none of the bridged Cr–Cr pairs at 3.92 Å, all of the Cr–Cr pairs at 4.03 Å and all of the Mn–Mn pairs at 4.03 Å", "energy_meV_per_magnetic_atom": -145}, {"order": "spins opposed in half of the Cr–Cr pairs at 2.77 Å, 3/4 of the Cr–Mn pairs at 2.81 Å, half of the bridged Cr–Cr pairs at 3.92 Å, none of the Cr–Cr pairs at 4.03 Å and none of the Mn–Mn pairs at 4.03 Å", "energy_meV_per_magnetic_atom": -123}, {"order": "Cr opposed to Mn (spins opposed in none of the Cr–Cr pairs at 2.77 Å, all of the Cr–Mn pairs at 2.81 Å, none of the bridged Cr–Cr pairs at 3.92 Å, none of the Cr–Cr pairs at 4.03 Å and none of the Mn–Mn pairs at 4.03 Å)", "energy_meV_per_magnetic_atom": -61}, {"order": "spins opposed in half of the Cr–Cr pairs at 2.77 Å, half of the Cr–Mn pairs at 2.81 Å, all of the bridged Cr–Cr pairs at 3.92 Å, all of the Cr–Cr pairs at 4.03 Å and all of the Mn–Mn pairs at 4.03 Å", "energy_meV_per_magnetic_atom": -46}, {"order": "parallel spins", "energy_meV_per_magnetic_atom": 0}]}, "ground_state": {"method": "r²SCAN", "program": "dft", "energy_above_hull_meV_per_atom": 48}, "notes_on_the_results": {"notes": ["By their coarse meshes of k-points, the list's energies can be several meV off.", "The crystal's relaxation began in space group P4/mmm with 5 atoms in the primitive cell, and didn't keep that symmetry.", "Spins are opposed in all of the Cr–Mn pairs at 2.73 Å and in all of the Cr–Cr pairs at 2.74 Å. The spins form (001) layers 1.2 to 1.5 Å apart, two up and two down. In the usual tetragonal axes of the undistorted crystal, they are (110) layers. The pairs that N bridges at over 140° are Mn–N–Mn at 3.96 Å (171°), all parallel; and Cr–N–Cr at 3.98 Å (179°), all opposed.", "This is the lowest state found from nine collinear starts. The list's distances and energies, per Cr or Mn atom, are from rougher runs with fewer k-points, on the structure relaxed from parallel spins. With the two compared states relaxed and with the full k-points, this state lies 208 meV per Cr or Mn atom below parallel spins. The list leaves out further states, from −119 up.", "The ground state's bands, in r²SCAN, touch or overlap only slightly, and that functional can close a real gap."]}}